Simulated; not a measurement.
{"formula": "Cs2Rb3AuP2", "space_group": "P6_3/mmc", "property": "Mössbauer parameters", "of": {"nucleus": "197Au"}, "method": {"name": "r²SCAN+rVV10", "program": "dft", "known_error": "Those of linear gold(I) were 11 to 38% too small, and those of square-planar gold(III) up to 1.9 mm/s off, most of all where the measured one is near zero."}, "notes": ["Spin–orbit coupling is left out, which can move the gradients at and beside Au. In our tests it moved some heavy elements' by next to nothing, and Bi's in Bi₂Se₃ by over half.", "The line was fitted to shifts from −1.47 to +2.45 mm/s, so one outside that range may be further off."], "caution": "The crystal's structure or ground state is in some doubt; see the notes after the results.", "values": {"sites": {"Au": {"isomer_shift_mm_per_s": null, "quadrupole_splitting_mm_per_s": -6.65, "Vzz_1e21_V_per_m2": -62.7, "asymmetry": 0, "Vzz_axis": "along c (towards a neighbouring P)"}}}, "structure": {"cell": {"a": 5.886, "c": 19.767}, "sites": [["Cs", "4f", "1/3", "2/3", 0.049], ["Rb", "2c", "1/3", "2/3", 0.25], ["Rb", "4e", 0, 0, 0.1527], ["Au", "2d", "1/3", "2/3", 0.75], ["P", "4f", "1/3", "2/3", 0.6292]], "relaxed_in": "r²SCAN+rVV10", "starting_structure": "a calculated one, made by putting other elements into a structure from the Materials Project or the Crystallography Open Database and relaxing it with the learned potential PET-OMat"}, "ground_state": {"method": "r²SCAN+rVV10", "program": "dft", "energy_above_hull_meV_per_atom": 1, "magnetic_order": "none"}, "notes_on_the_results": {"notes": ["The parameters are for atoms at rest. Velocities are for the γ ray of 77.3 keV. The splitting has the sign of eQVzz, for the ground level's tabulated quadrupole moment Q of +547 mb (Stone, IAEA, INDC(NDS)-0833, 2021).", "At Au the isomer shift comes out as +4.70 mm/s.", "By Löwdin's projections in the DFT code, Au's d orbitals hold 9.70 electrons, and dxy + dx²−y² − (dxz + dyz)/2 − dz² is +0.22, with z along the axis of Vzz. These counts move charge from anions to cations, so they compare only between sites with like neighbours, and to about 0.03 electron. A positive imbalance makes Vzz more positive, but uneven p orbitals, which aren't counted, often outweigh it.", "The isomer shift is against a source in Pt, from the density at the nucleus by a straight line that is fitted to the measured shifts of 12 sites. It misses those by nearly a fifth of their range, so the shift isn't given as a value.", "The remaining notes are on the crystal's structure and ground state.", "In r²SCAN+rVV10, a gap as narrow as this crystal's is often half the real one, or less."]}, "run_times": {"this_property": ["r²SCAN+rVV10 single point with electric field gradients (16 atoms, 98 k-points): 61 s on 4 vCPUs (Intel Xeon).", "r²SCAN+rVV10 single point (16 atoms, 98 k-points): 51 s on 4 vCPUs (Intel Xeon).", "Together these used 7.5 vCPU-minutes."]}}